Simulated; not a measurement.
{"material": "W(110) on CoO-ended PtCoO₂(01−11) (delafossite structure)", "family": "metal films on ceramics with which they would react", "design": {"metal": "W(110)", "substrate": "PtCoO2(01-11):CoO"}, "interface": "W(110) on CoO-ended PtCoO₂(01−11) (delafossite structure)", "metal_structure": "bcc", "model": "A clean film on a clean face, at 0 K. It is strained to a common cell with at least six of its atoms to a layer, and never to a smaller one or a multiple of that, even where the two lattices match, so it usually meets the face at many different sites. The work of adhesion is the work to part them, or twice the metal's surface energy if that is less. The contact angle follows from it by the Young–Dupré equation.", "method": "r²SCAN+rVV10 with PAW at 450 eV, in the DFT code. The learned potential PET-MAD searched for the face's reconstruction and the film's placing, and DFT relaxed the lowest that it found, with the ceramic's lower half held and the film's outer layers rigid. There is no dipole correction. Each material's crystal and surface energy, and an insulator's band edges, were calculated once beforehand, and aren't among this design's timed runs.", "check_against_measurements": {"summary": "This method failed its check. On 45 pairs that would react, changes in the work of adhesion were 1.3 J/m² from those of liquid drops, mostly read at second hand, where 0.45 was allowed and predicting none gives 0.94. Under half of the large changes had the right sign. The drops' works were divided by 0.78, for temperature. A real drop lies on the products of its reaction, while this film lies on the unreacted crystal. The angle was not scored, and the height and any barrier are unchecked.", "properties": {}}, "warnings": ["This face's ending names its highest atoms, or an ionic crystal's highest cation, which needn't make up its whole outer plane.", "To fit the cell, the film is strained by over 7% in one direction, far more than a thick film would hold. The work to part is that strained film's, while the metal's surface energy, which sets the contact angle and caps the work of adhesion, is the unstrained one."], "caution": "Some of these results are doubtful; see the notes after them.", "work_of_adhesion_J_per_m2": 3.97, "work_to_part_J_per_m2": 3.97, "work_to_part_before_sides_relax_J_per_m2": 5.0, "work_to_part_by_PET_MAD_J_per_m2": 3.31, "given_back_as_sides_relax_J_per_m2": {"film": 0.27, "ceramic": 0.76}, "contact_angle_degrees": 89, "metal_surface_energy_J_per_m2": 3.91, "ceramic_surface_energy_mean_of_both_faces_J_per_m2": 2.37, "first_layer_above_highest_ceramic_atom_angstrom": 1.37, "first_layer_to_nearest_ceramic_atom": {"W–Co": {"least_angstrom": 2.28, "mean_angstrom": 2.88, "film_atoms": 13, "film_atoms_near_the_least": 4, "near_means_within_angstrom": 0.35}, "W–O": {"least_angstrom": 2.0, "mean_angstrom": 2.67, "film_atoms": 13, "film_atoms_near_the_least": 6, "near_means_within_angstrom": 0.35}, "W–Pt": {"least_angstrom": 2.61, "mean_angstrom": 3.24, "film_atoms": 13, "film_atoms_near_the_least": 5, "near_means_within_angstrom": 0.35}}, "in_the_top_angstrom_of_a_cell_of_the_bare_face": "2 Co, 3 O and 1 Pt", "area_angstrom2": 100.8, "film_principal_strains": [0.0837, 0.0127], "angle_as_laid_between_film_shortest_in_plane_bond_and_face_shortest_repeat_degrees": 29.0, "k_mesh": [5, 2, 1], "crystals": ["PtCoO₂ is indexed in R-3m, with a = 2.811 Å, c = 17.763 Å, as DFT relaxed it. It started from the Materials Project's entry mp-19210, which PET-MAD relaxed first."], "structure_relaxed_by_PET_MAD": {"cell_angstrom": [[0.439, 5.606, 0.0], [-17.765, 2.803, 0.0], [0.0, 0.0, 27.599]], "elements": ["Co", "Co", "O", "O", "Pt", "Pt", "O", "O", "Co", "Co", "O", "O", "Pt", "Pt", "O", "O", "Co", "Co", "O", "O", "Pt", "Pt", "O", "O", "Co", "Co", "O", "O", "Pt", "Pt", "O", "O", "Co", "Co", "O", "O", "Pt", "Pt", "O", "O", "Co", "Co", "O", "O", "Pt", "Pt", "O", "O", "Co", "Co", "O", "O", "Pt", "Pt", "O", "O", "Co", "Co", "O", "O", "Pt", "Pt", "O", "O", "Co", "Co", "O", "O", "Pt", "Pt", "O", "O", "Co", "Co", "O", "O", "Pt", "Pt", "O", "O", "Co", "Co", "O", "O", "Pt", "Pt", "O", "O", "W", "W", "W", "W", "W", "W", "W", "W", "W", "W", "W", "W", "W", "W", "W", "W", "W", "W", "W", "W", "W", "W", "W", "W", "W", "W", "W", "W", "W", "W", "W", "W", "W", "W", "W", "W", "W", "W", "W", "W", "W", "W", "W", "W", "W", "W", "W", "W", "W", "W", "W", "W"], "positions_angstrom": [[-9.975, 6.325, 14.067], [-9.295, 3.146, 14.147], [-3.648, 1.911, 13.848], [-3.309, 4.727, 13.955], [-5.673, 1.944, 13.645], [-5.288, 4.719, 13.602], [-7.684, 1.852, 13.606], [-7.246, 4.638, 13.544], [-2.145, 6.034, 13.352], [-2.361, 3.212, 13.39], [-15.094, 6.752, 13.473], [-15.257, 3.928, 13.658], [-17.045, 7.021, 13.021], [-17.292, 4.233, 13.062], [-1.446, 1.716, 12.662], [-1.216, 4.511, 12.674], [-14.365, 2.47, 12.79], [-14.096, 5.267, 12.856], [-9.14, 6.297, 12.379], [-9.305, 3.506, 12.352], [-11.111, 6.458, 12.009], [-11.28, 3.645, 12.24], [-13.06, 6.61, 11.981], [-13.242, 3.796, 12.038], [-8.35, 1.999, 11.791], [-8.1, 4.817, 11.81], [-2.972, 5.958, 11.553], [-3.187, 3.162, 11.57], [-4.948, 6.068, 11.28], [-5.162, 3.252, 11.274], [-6.936, 6.15, 11.106], [-7.153, 3.339, 11.1], [-2.233, 1.666, 10.924], [-2.008, 4.465, 10.932], [-15.122, 2.587, 10.897], [-14.901, 5.373, 10.923], [-17.069, 2.777, 10.573], [-16.846, 5.562, 10.581], [-0.841, 5.769, 10.27], [-1.057, 2.965, 10.269], [-13.751, 6.703, 10.188], [-13.951, 3.902, 10.2], [-9.045, 2.112, 10.034], [-8.824, 4.918, 10.048], [-11.038, 2.275, 9.75], [-10.818, 5.078, 9.75], [-13.007, 2.43, 9.48], [-12.787, 5.232, 9.48], [-7.674, 6.242, 9.348], [-7.894, 3.439, 9.348], [-3.0, 1.645, 9.217], [-2.78, 4.448, 9.217], [-4.97, 1.8, 8.974], [-4.75, 4.602, 8.974], [-6.936, 1.954, 8.698], [-6.716, 4.756, 8.698], [-1.615, 5.766, 8.533], [-1.835, 2.964, 8.533], [-14.471, 6.774, 8.41], [-14.691, 3.971, 8.41], [-16.448, 6.929, 8.209], [-16.667, 4.126, 8.209], [-0.876, 1.478, 7.899], [-0.656, 4.281, 7.899], [-13.736, 2.486, 7.626], [-13.516, 5.288, 7.626], [-8.399, 6.299, 7.599], [-8.619, 3.496, 7.599], [-10.42, 6.457, 7.448], [-10.639, 3.654, 7.448], [-12.31, 6.604, 7.067], [-12.529, 3.801, 7.067], [-7.585, 2.005, 6.96], [-7.365, 4.808, 6.96], [-2.328, 5.822, 6.787], [-2.547, 3.019, 6.787], [-4.332, 5.98, 6.63], [-4.552, 3.178, 6.63], [-6.264, 6.132, 6.308], [-6.484, 3.329, 6.308], [-1.513, 1.528, 6.148], [-1.293, 4.331, 6.148], [-14.582, 2.552, 6.06], [-14.363, 5.354, 6.06], [-16.44, 2.698, 5.924], [-16.221, 5.501, 5.924], [-0.187, 5.654, 5.5], [-0.406, 2.851, 5.5], [-14.746, 6.51, 15.44], [-17.581, 7.199, 15.541], [-20.126, 7.901, 15.7], [-23.047, 8.89, 15.856], [-25.648, 9.811, 15.57], [-28.491, 10.805, 15.573], [-31.068, 11.704, 15.391], [-15.97, 9.561, 15.537], [-18.58, 10.23, 15.535], [-21.328, 11.032, 15.691], [-24.794, 6.747, 15.431], [-27.38, 7.598, 15.714], [-30.003, 8.449, 15.457], [-14.289, 4.765, 17.654], [-16.94, 5.599, 17.634], [-19.634, 6.344, 17.722], [-22.389, 7.227, 17.741], [-25.138, 8.143, 17.722], [-27.845, 9.158, 17.756], [-30.512, 9.957, 17.653], [-15.39, 7.985, 17.648], [-18.069, 8.803, 17.723], [-20.78, 9.616, 17.727], [-23.567, 10.586, 17.74], [-26.242, 11.392, 17.711], [-28.986, 12.367, 17.684], [-14.856, 6.343, 19.864], [-17.556, 7.205, 19.864], [-20.255, 8.067, 19.864], [-22.954, 8.93, 19.864], [-25.653, 9.792, 19.864], [-28.353, 10.654, 19.864], [-31.052, 11.517, 19.864], [-15.986, 9.577, 19.864], [-18.686, 10.439, 19.864], [-21.385, 11.301, 19.864], [-24.524, 6.558, 19.864], [-27.223, 7.421, 19.864], [-29.922, 8.283, 19.864], [-14.292, 4.726, 22.099], [-16.991, 5.588, 22.099], [-19.69, 6.45, 22.099], [-22.389, 7.313, 22.099], [-25.088, 8.175, 22.099], [-27.788, 9.038, 22.099], [-30.487, 9.9, 22.099], [-15.421, 7.96, 22.099], [-18.121, 8.822, 22.099], [-20.82, 9.684, 22.099], [-23.519, 10.547, 22.099], [-26.218, 11.409, 22.099], [-28.918, 12.272, 22.099]]}, "structure_relaxed_by_DFT": {"cell_angstrom": [[0.439, 5.606, 0.0], [-17.765, 2.803, 0.0], [0.0, 0.0, 27.599]], "elements": ["Co", "Co", "O", "O", "Pt", "Pt", "O", "O", "Co", "Co", "O", "O", "Pt", "Pt", "O", "O", "Co", "Co", "O", "O", "Pt", "Pt", "O", "O", "Co", "Co", "O", "O", "Pt", "Pt", "O", "O", "Co", "Co", "O", "O", "Pt", "Pt", "O", "O", "Co", "Co", "O", "O", "Pt", "Pt", "O", "O", "Co", "Co", "O", "O", "Pt", "Pt", "O", "O", "Co", "Co", "O", "O", "Pt", "Pt", "O", "O", "Co", "Co", "O", "O", "Pt", "Pt", "O", "O", "Co", "Co", "O", "O", "Pt", "Pt", "O", "O", "Co", "Co", "O", "O", "Pt", "Pt", "O", "O", "W", "W", "W", "W", "W", "W", "W", "W", "W", "W", "W", "W", "W", "W", "W", "W", "W", "W", "W", "W", "W", "W", "W", "W", "W", "W", "W", "W", "W", "W", "W", "W", "W", "W", "W", "W", "W", "W", "W", "W", "W", "W", "W", "W", "W", "W", "W", "W", "W", "W", "W", "W"], "positions_angstrom": [[-9.928, 6.347, 14.084], [-9.158, 3.094, 14.182], [-3.637, 1.914, 13.851], [-3.288, 4.712, 13.964], [-5.662, 1.945, 13.595], [-5.274, 4.712, 13.581], [-7.669, 1.865, 13.588], [-7.237, 4.618, 13.524], [-2.141, 6.039, 13.347], [-2.35, 3.21, 13.374], [-15.113, 6.737, 13.444], [-15.336, 3.979, 13.603], [-17.048, 7.018, 12.984], [-17.3, 4.24, 13.028], [-1.462, 1.711, 12.643], [-1.222, 4.506, 12.658], [-14.366, 2.484, 12.829], [-14.125, 5.28, 12.813], [-9.137, 6.29, 12.378], [-9.327, 3.493, 12.369], [-11.115, 6.456, 12.039], [-11.292, 3.647, 12.147], [-13.069, 6.626, 11.987], [-13.262, 3.804, 12.017], [-8.359, 1.995, 11.785], [-8.113, 4.807, 11.815], [-2.977, 5.952, 11.549], [-3.188, 3.159, 11.562], [-4.955, 6.064, 11.285], [-5.162, 3.255, 11.273], [-6.945, 6.142, 11.108], [-7.16, 3.34, 11.101], [-2.236, 1.664, 10.921], [-2.009, 4.465, 10.928], [-15.128, 2.589, 10.891], [-14.902, 5.377, 10.911], [-17.069, 2.775, 10.564], [-16.847, 5.561, 10.572], [-0.842, 5.768, 10.268], [-1.057, 2.961, 10.268], [-13.75, 6.708, 10.192], [-13.959, 3.901, 10.199], [-9.058, 2.112, 10.031], [-8.838, 4.917, 10.049], [-11.038, 2.275, 9.75], [-10.818, 5.078, 9.75], [-13.007, 2.43, 9.48], [-12.787, 5.232, 9.48], [-7.674, 6.242, 9.348], [-7.894, 3.439, 9.348], [-3.0, 1.645, 9.217], [-2.78, 4.448, 9.217], [-4.97, 1.8, 8.974], [-4.75, 4.602, 8.974], [-6.936, 1.954, 8.698], [-6.716, 4.756, 8.698], [-1.615, 5.766, 8.533], [-1.835, 2.964, 8.533], [-14.471, 6.774, 8.41], [-14.691, 3.971, 8.41], [-16.448, 6.929, 8.209], [-16.667, 4.126, 8.209], [-0.876, 1.478, 7.899], [-0.656, 4.281, 7.899], [-13.736, 2.486, 7.626], [-13.516, 5.288, 7.626], [-8.399, 6.299, 7.599], [-8.619, 3.496, 7.599], [-10.42, 6.457, 7.448], [-10.639, 3.654, 7.448], [-12.31, 6.604, 7.067], [-12.529, 3.801, 7.067], [-7.585, 2.005, 6.96], [-7.365, 4.808, 6.96], [-2.328, 5.822, 6.787], [-2.547, 3.019, 6.787], [-4.332, 5.98, 6.63], [-4.552, 3.178, 6.63], [-6.264, 6.132, 6.308], [-6.484, 3.329, 6.308], [-1.513, 1.528, 6.148], [-1.293, 4.331, 6.148], [-14.582, 2.552, 6.06], [-14.363, 5.354, 6.06], [-16.44, 2.698, 5.924], [-16.221, 5.501, 5.924], [-0.187, 5.654, 5.5], [-0.406, 2.851, 5.5], [-14.673, 6.548, 15.384], [-17.533, 7.28, 15.533], [-20.076, 7.941, 15.667], [-23.002, 8.906, 15.799], [-25.591, 9.735, 15.593], [-28.414, 10.813, 15.578], [-30.971, 11.604, 15.415], [-15.935, 9.53, 15.479], [-18.541, 10.233, 15.475], [-21.362, 11.116, 15.655], [-24.725, 6.713, 15.433], [-27.313, 7.581, 15.689], [-29.961, 8.424, 15.477], [-14.258, 4.78, 17.638], [-16.906, 5.606, 17.595], [-19.608, 6.368, 17.684], [-22.364, 7.26, 17.717], [-25.091, 8.138, 17.718], [-27.804, 9.156, 17.731], [-30.472, 9.966, 17.647], [-15.357, 7.994, 17.639], [-18.04, 8.834, 17.702], [-20.752, 9.65, 17.678], [-23.528, 10.592, 17.721], [-26.2, 11.404, 17.695], [-28.941, 12.384, 17.679], [-14.826, 6.36, 19.831], [-17.525, 7.222, 19.831], [-20.224, 8.085, 19.831], [-22.923, 8.947, 19.831], [-25.622, 9.81, 19.831], [-28.322, 10.672, 19.831], [-31.021, 11.534, 19.831], [-15.956, 9.594, 19.831], [-18.655, 10.456, 19.831], [-21.354, 11.319, 19.831], [-24.493, 6.576, 19.831], [-27.192, 7.438, 19.831], [-29.891, 8.3, 19.831], [-14.261, 4.743, 22.066], [-16.96, 5.605, 22.066], [-19.659, 6.468, 22.066], [-22.358, 7.33, 22.066], [-25.058, 8.192, 22.066], [-27.757, 9.055, 22.066], [-30.456, 9.917, 22.066], [-15.391, 7.977, 22.066], [-18.09, 8.839, 22.066], [-20.789, 9.702, 22.066], [-23.488, 10.564, 22.066], [-26.188, 11.426, 22.066], [-28.887, 12.289, 22.066]]}, "notes_on_the_results": {"known_limit": "The work to part is the strained film's, while the metal's surface energy is the unstrained one. The contact angle, the cap on the work of adhesion and any interface energy therefore mix the two, and may be biased where the strain changes the film's area by over 5%, as it does in this cell. The size of that bias wasn't calculated. There is no Hubbard U, and no spin unless the metal is a magnet, so the oxide's metal ions at the cut face may be poorly described. ", "warnings": ["By PET-MAD's energies of known phases, these two would react, by 0.41 eV an atom. This is their contact before any new phase has grown."]}, "run_times": ["search of a film's placings with PET-MAD (140 atoms): 188 s on 16 vCPUs (AMD EPYC).", "r²SCAN+rVV10 relaxation of a slab, 5 runs (52 to 140 atoms): 97 to 2,333 s each on 16 vCPUs (AMD EPYC, Intel Xeon)."]}